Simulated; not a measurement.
{"formula": "Cs2Cu3TiF12", "space_group": "P2_1/c", "property": "relaxed structure and formation energy", "method": {"name": "r²SCAN", "program": "dft", "known_error": "On oxides and halides in our tests, it missed measured formation enthalpies by 0.07 eV per atom and volumes by 1% on average. Its competing phases and elements may have used any of our builds. Put on one zero, their energies agreed within 0.13 meV per atom in nine of ten, but about one magnetic run in fifty ended in another state."}, "notes": ["A learned potential took the relaxation's first steps, and DFT finished it. No distortion of lower symmetry was looked for, except any that an order of spins or orbitals brings, so the crystal may be unstable against one.", "The hull is built from a list of measured and predicted phases of these elements, in the same method. Most of those were relaxed by a learned potential and then loosely by DFT, which in a few left the potential's cell as it was.", "In our tests the cohesive energies of 22 transition metals missed by 0.4 eV per atom on average, and a compound carries its elements' errors in proportion.", "A label such as Cu1 counts that element's sites, in the structure's order.", "The formation energy is relative to bcc Cs, fcc Cu, ω-Ti (lower in r²SCAN than its usual form) and F₂ molecules.", "Our list of phases has no other structure of this formula, so none was compared.", "r²SCAN can choose the wrong magnetic order, or give one to a crystal that really has none."], "caution": "Some of these results are doubtful; see the notes after them.", "values": {"formation_energy_eV_per_atom": -2.696, "energy_above_hull_meV_per_atom": 0, "cohesive_energy_eV_per_atom": 4.27, "band_gap_eV": 1.47, "gap_is_direct": true, "least_direct_gap_eV": 1.47, "density_g_per_cm3": 4.29, "volume_Å3_per_atom": 15.76, "magnetic_order": "antiferromagnetic", "kind_of_order_is_decided_in_this_method": true, "net_moment_μB_per_formula_unit": 0.0, "dimensions_of_bonding": 3, "is_polar": false, "nearest_neighbours_Å": {"Ti–F": 1.87, "Cu–F": 1.9, "Cs–F": 3.09}, "neighbours": {"Cs": "10 F at 3.09 to 3.38 Å [1 more F at 3.64 Å]", "Cu1 and Cu2": "6 F (4 at 1.90 to 1.91 and 2 at 2.32 to 2.35 Å) [CuF₆ octahedron, uneven bonds, angles 83 to 105°]", "Ti": "6 F at 1.87 Å [TiF₆ octahedron]", "F1": "2 Cu at 1.91 Å (138° apart) and 2 Cs at 3.12 and 3.38 Å", "F2 and F3": "2 Cu at 1.90 Å (132 to 136° apart) and 1 Cs at 3.09 Å", "F4, F5 and F6": "1 Ti at 1.87 Å, 1 Cu at 2.32 to 2.35 Å (Ti–F–Cu 134 to 137°) and 2 Cs at 3.16 to 3.38 Å"}, "shortest_distances_of_other_pairs_Å": {"Cu–Cu": 3.47, "Cu–Ti": 3.89}, "lowest_mixture_of_other_formulas": [{"formula": "CuF2", "space_group": "P2_1/c", "share_of_atoms": 0.5, "formation_energy_eV_per_atom": -1.833, "structure_is_from": "the Materials Project"}, {"formula": "Cs2TiF6", "space_group": "P-3m1", "share_of_atoms": 0.5, "formation_energy_eV_per_atom": -3.55}], "energy_above_that_mixture_meV_per_atom": -4}, "structure": {"cell": {"a": 7.812, "b": 7.022, "c": 12.178, "beta": 121.83}, "sites": [["Cs", "4e", 0.3418, 0.0033, 0.6154], ["Cu", "2a", 0, 0, 0], ["Cu", "4e", 0.0116, 0.2257, 0.2576], ["Ti", "2b", 0.5, 0, 0], ["F", "4e", 0.0316, 0.7133, 0.6062], ["F", "4e", 0.0615, 0.529, 0.8186], ["F", "4e", 0.0974, 0.1718, 0.141], ["F", "4e", 0.3346, 0.5452, 0.5661], ["F", "4e", 0.3341, 0.6523, 0.3558], ["F", "4e", 0.3525, 0.218, 0.9122]], "relaxed_in": "r²SCAN", "before_relaxation": {"source": "a calculated one from the Materials Project", "space_group": "P2_1/c", "cell": {"a": 8.03, "b": 7.085, "c": 12.334, "beta": 121.18}, "sites": [["Cs", "4e", 0.3375, 0.0022, 0.6134], ["Cu", "2a", 0, 0, 0], ["Cu", "4e", 0.0112, 0.2288, 0.258], ["Ti", "2b", 0.5, 0, 0], ["F", "4e", 0.0284, 0.7169, 0.6035], ["F", "4e", 0.0622, 0.5279, 0.8204], ["F", "4e", 0.0913, 0.1744, 0.1384], ["F", "4e", 0.3364, 0.5444, 0.5665], ["F", "4e", 0.3361, 0.6496, 0.3556], ["F", "4e", 0.358, 0.2206, 0.9148]]}}, "notes_on_the_results": {"notes": ["Through its 6 F, each Cu shares corners with 4 Cu (Cu–F–Cu 132 to 138°) and 2 Ti. Through its 6 F, Ti shares corners with 6 Cu. That count leaves out Cs.", "The relaxed crystal is itself among the listed phases, one from the Materials Project, and the Materials Project or the COD lists a sample in its space group.", "The band gap is direct, at the zone-boundary point k = (0.5, 0, −0.5). The valence bands are as high at the zone-boundary point k = (0.5, 0, 0), to within 0.01 eV. Here k is in the reciprocal axes of the conventional cell.", "Without a U, the gap in r²SCAN of a compound with moments on an open d shell can be several times too narrow."]}, "run_times": {"relaxation_and_ground_state": ["The learned potential PET-MAD, first guess at the structure, which DFT may not use (36 atoms): 14 s on 4 vCPUs (AMD EPYC).", "r²SCAN single point, 30 runs (spin-polarised): from 12 s (36 atoms, 18 k-points, light settings) to 82 s (36 atoms, 72 k-points) on 16 vCPUs, summing to 14 min.", "r²SCAN single point (36 atoms, 18 k-points, light settings): 19 s on 4 vCPUs (AMD EPYC).", "r²SCAN relaxation, 7 runs (spin-polarised): from 24 s (36 atoms, 18 k-points, 5 steps) to 55 s (72 atoms, 12 k-points, 5 steps) on 16 vCPUs (AMD EPYC), summing to 4.1 min.", "r²SCAN single point with band energies, 2 runs (36 atoms, 72 k-points, spin-polarised): 56 s (bands at 74 k-points) and 92 s (bands at 81 k-points) on 16 vCPUs (AMD EPYC).", "Together these used 5.5 vCPU-hours."]}}